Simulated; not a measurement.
{"formula": "HfZrPt4Zn2", "space_group": "P4/mmm", "property": "plasma frequency and Fermi velocity", "method": {"name": "r²SCAN", "program": "The DFT code and BoltzTraP2 26.3.1", "known_error": "In our tests on 28 metals, its plasma frequencies missed the measured ones by 13% in the median and were mostly too high, most of all in the magnets Fe and FeSn, at 1.7 and 2.6 times the measured."}, "notes": ["BoltzTraP2 interpolated the bands from 6732 irreducible k-points. The sums over the Fermi surface are at 300 K, without spin–orbit coupling. The plasma frequency is Drude's, unscreened. All electrons are taken to have one mean free path λ, which isn't calculated. Correlations that make electrons heavier are left out."], "caution": "The crystal's structure or ground state is in some doubt; see the notes after the results.", "values": {"plasma_frequency_eV": 1.81, "rms_fermi_velocity_1e5_m_per_s": 4.44, "resistivity_times_mean_free_path_1e-16_ohm_m2": 78.8, "lowest_plasma_frequency_eV": 1.8, "highest_plasma_frequency_eV": 1.82, "resistivity_times_mean_free_path_along_best_axis_1e-16_ohm_m2": 74.4, "resistivity_times_mean_free_path_along_worst_axis_1e-16_ohm_m2": 81.2}, "structure": {"cell": {"a": 4.065, "c": 7.755}, "sites": [["Hf", "1a", 0, 0, 0], ["Zr", "1d", 0.5, 0.5, 0.5], ["Pt", "4i", 0, 0.5, 0.2471], ["Zn", "1b", 0, 0, 0.5], ["Zn", "1c", 0.5, 0.5, 0]], "relaxed_in": "r²SCAN", "starting_structure": "a calculated one from the Open Quantum Materials Database"}, "ground_state": {"method": "r²SCAN", "program": "dft", "energy_above_hull_meV_per_atom": 25, "magnetic_order": "none"}, "notes_on_the_results": {"notes": ["The plasma frequency is 1.82 eV in the ab plane and 1.80 along c, with a root mean square of 1.81. On their own k-mesh, these sums have 0.10 states per eV and atom at the Fermi level.", "The resistivity times λ is 81.2 × 10⁻¹⁶ Ω m² in the ab plane and 74.4 along c, with a harmonic mean of 78.8.", "The remaining notes are on the crystal's structure and ground state.", "The crystal's relaxation moved far from the starting structure.", "Spin–orbit coupling takes the ground state's density of states at the Fermi level from 0.12 to 0.06 per eV per atom."]}, "run_times": {"this_property": ["r²SCAN single point with band energies, 2 runs (8 atoms, 384 k-points): 14 s (bands at 72 k-points) and 15 s (bands at 160 k-points) on 4 vCPUs (AMD EPYC).", "r²SCAN single point with band energies, 15 runs (8 atoms, 384 k-points): from 9 s (bands at 385 k-points) to 29 s (bands at 1,278 k-points) on 16 vCPUs, summing to 4.5 min.", "BoltzTraP2, band interpolation and Boltzmann transport, 5 runs (8 atoms, 9 bands): from 4 s (72 irreducible k-points) to 51 s (2,556 irreducible k-points) on 4 vCPUs (AMD EPYC), summing to 84 s.", "BoltzTraP2, band interpolation and Boltzmann transport (8 atoms, 9 bands, 6,732 irreducible k-points): 3.7 min on 32 vCPUs (Intel Xeon).", "Together these used 3.3 vCPU-hours."]}}